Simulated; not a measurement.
{"formula": "Ca2RuRhSi2", "space_group": "P-4m2", "property": "relaxed structure and formation energy", "method": {"name": "r²SCAN", "program": "dft", "known_error": "On alloys and other crystals with few anions or none in our tests, it missed measured formation enthalpies by 0.05 eV per atom and volumes by 1.5% on average. Its competing phases and elements may have used any of our builds. Put on one zero, their energies agreed within 0.13 meV per atom in nine of ten, but about one magnetic run in fifty ended in another state."}, "notes": ["A learned potential took the relaxation's first steps, and DFT finished it. No distortion of lower symmetry was looked for, except any that an order of spins or orbitals brings, so the crystal may be unstable against one.", "The hull is built from a list of measured and predicted phases of these elements, in the same method. Most of those were relaxed by a learned potential and then loosely by DFT, which in a few left the potential's cell as it was.", "In our tests the cohesive energies of 22 transition metals missed by 0.4 eV per atom on average, and a compound carries its elements' errors in proportion.", "The states at the Fermi level are averaged over about 0.1 eV.", "The formation energy is relative to fcc Ca, hcp Ru, fcc Rh and diamond Si.", "Our list of phases has no other structure of this formula, so none was compared."], "structure": {"cell": {"a": 4.185, "c": 6.767}, "sites": [["Ca", "2g", 0, 0.5, 0.3257], ["Ru", "1a", 0, 0, 0], ["Rh", "1b", 0.5, 0.5, 0], ["Si", "2g", 0, 0.5, 0.824]], "relaxed_in": "r²SCAN", "before_relaxation": {"source": "a calculated one from the Open Quantum Materials Database", "space_group": "P-4m2", "cell": {"a": 4.204, "c": 6.811}, "sites": [["Ca", "2g", 0, 0.5, 0.326], ["Ru", "1a", 0, 0, 0], ["Rh", "1b", 0.5, 0.5, 0], ["Si", "2g", 0, 0.5, 0.8222]]}}, "values": {"formation_energy_eV_per_atom": -0.826, "energy_above_hull_meV_per_atom": 0, "cohesive_energy_eV_per_atom": 5.03, "band_gap_eV": 0.0, "states_at_fermi_level_per_eV_per_atom": 0.47, "unenhanced_sommerfeld_coefficient_mJ_per_K2_per_mol_of_atoms": 1.1, "density_g_per_cm3": 4.77, "volume_Å3_per_atom": 19.75, "magnetic_order": "none", "dimensions_of_bonding": 3, "is_polar": false, "nearest_neighbours_Å": {"Rh–Si": 2.41, "Ru–Si": 2.41, "Ca–Ru": 3.04}, "neighbours": {"Ca": "2 Ru at 3.04 Å, 2 Rh at 3.04 Å, 6 Si (4 at 3.13, 1 at 3.37 and 1 at 3.39 Å) and 4 Ca at 3.78 Å", "Ru": "4 Si at 2.41 Å, 4 Rh at 2.96 Å and 4 Ca at 3.04 Å", "Rh": "4 Si at 2.41 Å, 4 Ru at 2.96 Å and 4 Ca at 3.04 Å", "Si": "2 Ru at 2.41 Å, 2 Rh at 2.41 Å and 6 Ca (4 at 3.13, 1 at 3.37 and 1 at 3.39 Å)"}, "shortest_distances_of_other_pairs_Å": {"Si–Si": 3.8}, "lowest_mixture_of_other_formulas": [{"formula": "CaRuSi", "space_group": "P4/nmm", "share_of_atoms": 0.5, "formation_energy_eV_per_atom": -0.721, "structure_is_from": "OQMD"}, {"formula": "Ca3Rh2Si2", "space_group": "Pbcm", "share_of_atoms": 0.292, "formation_energy_eV_per_atom": -0.804, "structure_is_from": "Alexandria"}, {"formula": "CaRh2Si2", "space_group": "I4/mmm", "share_of_atoms": 0.208, "formation_energy_eV_per_atom": -1.046, "structure_is_from": "the Materials Project"}], "energy_above_that_mixture_meV_per_atom": -13}, "notes_on_the_results": {"notes": ["The relaxed crystal is itself among the listed phases, one from OQMD.", "No lower state came from starting with parallel or opposed spins."]}, "run_times": {"relaxation_and_ground_state": ["The learned potential PET-MAD, first guess at the structure, which DFT may not use (6 atoms): 11 s on 4 vCPUs (AMD EPYC).", "r²SCAN single point, 11 runs: from 5 s (6 atoms, 288 k-points, light settings) to 35 s (12 atoms, 144 k-points, spin-polarised, light settings) on 4 vCPUs (AMD EPYC), summing to 3.1 min.", "r²SCAN relaxation (6 atoms, 300 k-points, 5 steps): 10 s on 4 vCPUs (AMD EPYC).", "r²SCAN single point with band energies (6 atoms, 384 k-points, bands at 186 k-points): 16 s on 4 vCPUs (AMD EPYC).", "Together these used 15 vCPU-minutes."]}}